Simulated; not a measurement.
{"property": "core-level binding energies and their shifts (XPS)", "surface": "bare NiSi(010), in the setting Pnma, whose b is the shortest axis", "species": "HCOOH (formic acid), adsorbed whole. 1 of its O is bonded to 1 Si of the surface; its C is bonded to 1 Si of the surface; 1 of its O is bonded to 1 Ni of the surface.", "structure_from": "r²SCAN+rVV10 in our DFT code relaxed it, after a search with a learned potential. It's the lowest structure found in which the adsorbate stays whole, and its reactions, which may lead lower, weren't searched for. In that functional it lies at -1.95 eV from the clean slab and the free adsorbate.", "series": ["Core levels after adsorption of the carboxylic acids, RCOOH, on bare NiSi(010), in the setting Pnma, whose b is the shortest axis, changing the group R", "Core levels after adsorption of HCOOH on bare silicides and aluminides, changing the compound"], "slab": "The slab was cut from the bulk crystal, with 5 atomic layers. The lowest 2 are held at the bulk's places. Here its cell has 40 Ni, 40 Si, 2 O, C and 2 H in all, on 1.13 nm², which makes 0.89 of the added species per nm². This five-layer slab takes a (1×2) distortion of up to 0.5 Å, which is calculated and not a measured one, and an adsorbate can change it. The clean face is metastable, as a rearranged form of a slab of 80 atoms lies about 0.1 eV lower in r²SCAN+rVV10.", "definition": "A binding energy is the energy that takes one electron out of that atom's core shell, with the other electrons relaxed and the nuclei held, as in the main line of an X-ray photoelectron spectrum (XPS). It counts from the Fermi level. For a shift from a gas, the clean face's work function is added. A shift is this line less the other, so that a positive one is a higher binding energy. Its initial-state part is the change in the depth of the shell's Kohn–Sham level without a hole, and its final-state part is the rest, which is negative where the hole is better screened. Satellites, multiplets and vibrations are left out.", "method": "Plane-wave PAW DFT in VASP 6.6.1, in r²SCAN, RPBE and PBEsol, all on that one structure, with a cutoff of 450 eV, real-space projectors, Gaussian smearing of 0.15 eV, a shifted 3×3 mesh, and the Coulomb kernel cut off across the vacuum. The PAW files are Ni, Si_GW, O, C and H. Each energy is the difference of two self-consistent total energies, with and without the hole (ΔSCF). The hole is spherical and has no spin, and the rest of the core is frozen. The runs have no spin. The electron goes to the Fermi level. Our own classical correction, for a charge and its mirror image with the calculated dipole, takes out the repulsion of the hole's periodic images. Charges are Bader's, from critic2, and count the hole's own. They're only a rough guide to a shift, since a hole makes its atom's basin swell, and the border between two atoms of one element moves easily. So a species' gain of Bader electrons overstates what the hole draws from the slab, most of all where its atom is bonded to the surface. A bond here is a distance within about 0.4 Å of the sum of two covalent radii.", "scale": "The calculation gives only differences, so each functional is made to match one measured line of each element, which no shift depends on: O 1s at 539.9 eV in H2O gas (as given by Ozaki et al., 2016); C 1s at 290.84 eV in CH4 gas (as given by Wang and Chong, 2025); Ni 2p3/2 at 852.8 eV from the Fermi level in NiAl (as given by Hsu et al., 1988); Si 2p3/2 at 107.1 eV in SiH4 gas (our estimate from the 107.3 eV that Ozaki et al., 2016 give for Si 2p, which we take for the doublet's centre).", "known_errors": "Our lab check was on faces of metals, clean and with atoms or small molecules. r²SCAN missed 19 measured shifts of the substrate's own top atoms by 0.07 eV on average, or 20% of their mean size (RPBE by 0.06 eV and PBEsol by 0.06 eV), and by 0.1 at most, and had the right sign in 15 of the 15 of 0.2 eV or more. It missed 34 binding energies by 0.20 eV on average, or 0.05% (RPBE by 0.26 eV and PBEsol by 0.27 eV), and by 0.7 at most. In a change of those from one species or surface to another it missed by 0.29 eV, or 23% of the changes' mean size. That met our own marks. It had no case like this one, with such a species on this sort of substrate, so these values' errors may be larger. The scale of Ni is set in a metallic crystal, and carries over to other materials less well. On such scales r²SCAN's binding energies of gases were off from measurements by -0.1 to +0.1 eV for Sn, -1.2 to -0.3 eV for Ti, -1.1 to -0.3 eV for Cr, +0.3 to +0.4 eV for Fe and +0.2 to +0.9 eV for Co (at most 0.3%), and no other element was tested. A distance between such a line and another element's has that error too, and shifts between like compounds should be surer. On the molecules by which we chose the PAW files, r²SCAN's shifts differed on average from those of all-electron PySCF, whose whole core relaxes, by 0.03 eV for O (2%; 8 molecules; 0.05 eV in the final-state part alone), 0.05 eV for C (1%; 10 molecules; 0.03 eV in the final-state part alone), 0.08 eV for Ni (8%; 3 molecules; 0.23 eV in the final-state part alone) and 0.18 eV for Si (7%; 6 molecules; 0.11 eV in the final-state part alone). In tests on Al, Cu or Ru, a line moved by 0.02 eV on average and 0.07 at most with the holes twice as far apart, at the same coverage (6 holes, in PBEsol); by 0.01 eV on average and 0.02 at most with a finer k-mesh (6 holes, in PBEsol); by 0.04 eV on average and 0.14 at most with a cutoff of 600 eV and exact projectors (6 holes, in r²SCAN). At the top of a tall species the holes' distance moved one by 0.11 eV. No thicker slab of a metal was tested. No shift of a surface species from a free molecule was checked against measurements, and such a one also has the error of the face's vacuum level. The lines are for this coverage, and include the field of the species in the other cells. In three PBEsol tests outside metals, a quarter of the coverage moved a line by 0.14 to 0.37 eV, or 14 to 27% of the species' change to the vacuum level. A line also depends on its structure: bonds 0.02 Å shorter moved one molecule's Hf 4f by 0.22 eV.", "substrate": {"about": "Its own lines are of a hole in a supercell of 96 atoms of the bulk crystal, at the slab's calculated lattice. The scales' crystals have lattices of their own, so even a pure metal's line can differ a little from the one that sets its scale.", "binding_energy_eV": {"Ni 2p3/2": {"r²SCAN": 853.74, "RPBE": 853.68, "PBEsol": 853.66}, "Si 2p3/2": {"r²SCAN": 99.57, "RPBE": 99.68, "PBEsol": 99.77}}, "clean_face's_work_function_eV": {"r²SCAN": 4.72, "RPBE": 4.54, "PBEsol": 4.73}, "work_function_with_the_species_in_r²SCAN_eV": 4.54}, "lines": [{"line": "O 1s", "atom": "O1", "which_is": "O in HCOOH, bonded to C, and to Si of the surface", "atoms_like_it_with_itself": 1, "bond_lengths_ang": {"C": [1.39], "surface Si": [1.69]}, "height_over_the_clean_face's_outermost_heavy_atom_ang": 1.5, "binding_energy_eV": {"r²SCAN": 531.68, "RPBE": 531.66, "PBEsol": 531.82}, "shifts": [{"from": "free HCOOH's O bonded to C", "eV": {"RPBE": -2.6, "PBEsol": -2.41}, "initial-state_part_in_r²SCAN_eV": 0.96, "final-state_part_in_r²SCAN_eV": -3.44}], "in_r²SCAN": {"bader_charge_without_and_with_the_hole_e": [-1.4, -0.84], "species'_gain_of_bader_electrons_with_the_hole": 0.43, "correction_for_the_hole's_images_already_included_eV": -0.01}}, {"line": "C 1s", "atom": "C2", "which_is": "C in HCOOH, bonded to H and 2 O, and to Si of the surface", "atoms_like_it_with_itself": 1, "bond_lengths_ang": {"H": [1.09], "O": [1.39, 1.47], "surface Si": [1.98]}, "height_over_the_clean_face's_outermost_heavy_atom_ang": 1.7, "binding_energy_eV": {"r²SCAN": 286.76, "RPBE": 286.7, "PBEsol": 286.8}, "shifts": [{"from": "free HCOOH's C bonded to H and 2 O", "eV": {"r²SCAN": -4.25, "RPBE": -4.2, "PBEsol": -4.06}, "initial-state_part_in_r²SCAN_eV": -0.31, "final-state_part_in_r²SCAN_eV": -3.94}], "in_r²SCAN": {"bader_charge_without_and_with_the_hole_e": [0.46, -0.23], "species'_gain_of_bader_electrons_with_the_hole": 0.5, "correction_for_the_hole's_images_already_included_eV": -0.02}}, {"line": "O 1s", "atom": "O3", "which_is": "O in HCOOH, bonded to H and C, and to Ni of the surface", "atoms_like_it_with_itself": 1, "bond_lengths_ang": {"H": [0.97], "C": [1.47], "surface Ni": [2.08]}, "height_over_the_clean_face's_outermost_heavy_atom_ang": 1.9, "binding_energy_eV": {"r²SCAN": 532.85, "RPBE": 532.84, "PBEsol": 532.93}, "shifts": [{"from": "free HCOOH's O bonded to H and C", "eV": {"r²SCAN": -3.18, "RPBE": -3.27, "PBEsol": -3.11}, "initial-state_part_in_r²SCAN_eV": 0.08, "final-state_part_in_r²SCAN_eV": -3.26}], "in_r²SCAN": {"bader_charge_without_and_with_the_hole_e": [-1.17, -0.79], "species'_gain_of_bader_electrons_with_the_hole": 0.45, "correction_for_the_hole's_images_already_included_eV": -0.02}}, {"line": "Ni 2p3/2", "atom": "Ni4", "which_is": "surface Ni bonded to 4 Si, and to O of the species", "atoms_like_it_with_itself": 1, "bond_lengths_ang": {"Si": [2.21, 2.29, 2.32, 2.33], "species O": [2.08]}, "height_over_the_clean_face's_outermost_heavy_atom_ang": 0.1, "binding_energy_eV": {"r²SCAN": 852.76, "RPBE": 852.72, "PBEsol": 852.72}, "shifts": [{"from": "the substrate's own line", "eV": {"r²SCAN": -0.98, "RPBE": -0.96, "PBEsol": -0.95}, "initial-state_part_in_r²SCAN_eV": -0.91, "final-state_part_in_r²SCAN_eV": -0.07}], "in_r²SCAN": {"bader_charge_without_and_with_the_hole_e": [-0.34, 0.03], "correction_for_the_hole's_images_already_included_eV": 0.0}}, {"line": "Si 2p3/2", "atom": "Si5", "which_is": "surface Si bonded to 4 Ni and Si, and to O of the species", "atoms_like_it_with_itself": 1, "bond_lengths_ang": {"Ni": [2.28, 2.39, 2.4, 2.41], "species O": [1.69]}, "height_over_the_clean_face's_outermost_heavy_atom_ang": 0.1, "binding_energy_eV": {"r²SCAN": 99.88, "RPBE": 99.94, "PBEsol": 100.03}, "shifts": [{"from": "the substrate's own line", "eV": {"r²SCAN": 0.32, "RPBE": 0.26, "PBEsol": 0.27}, "initial-state_part_in_r²SCAN_eV": 0.09, "final-state_part_in_r²SCAN_eV": 0.23}], "in_r²SCAN": {"bader_charge_without_and_with_the_hole_e": [1.03, 0.36], "correction_for_the_hole's_images_already_included_eV": 0.0}}, {"line": "Si 2p3/2", "atom": "Si6", "which_is": "surface Si bonded to 4 Ni and Si, and to C of the species", "atoms_like_it_with_itself": 1, "bond_lengths_ang": {"Ni": [2.32, 2.35, 2.35, 2.35], "Si": [2.55], "species C": [1.98]}, "height_over_the_clean_face's_outermost_heavy_atom_ang": 0.0, "binding_energy_eV": {"r²SCAN": 99.2, "RPBE": 99.3, "PBEsol": 99.41}, "shifts": [{"from": "the substrate's own line", "eV": {"r²SCAN": -0.37, "RPBE": -0.37, "PBEsol": -0.35}, "initial-state_part_in_r²SCAN_eV": -0.36, "final-state_part_in_r²SCAN_eV": -0.01}], "in_r²SCAN": {"bader_charge_without_and_with_the_hole_e": [0.89, -0.01], "correction_for_the_hole's_images_already_included_eV": 0.0}}], "agreement_of_the_functionals": {"shifts_whose_sign_they_agree_on": 6, "shifts_whose_sign_they_disagree_on": 0, "their_mean_span": "0.11 eV, or 6% of the shifts' mean size"}, "clean_face's_top_atoms'_binding_energies_in_r²SCAN_eV": ["Si bonded to 4 Ni and Si, 0.0 Å deep: 98.99", "Ni bonded to 4 Si, 0.0 Å deep: 852.90", "Si bonded to 5 Ni, 0.0 Å deep: 99.49", "Ni bonded to 5 Si, 0.1 Å deep: 852.82", "Ni bonded to 6 Si, 1.4 Å deep: 853.49", "Si bonded to 6 Ni and Si, 1.7 Å deep: 99.35", "Ni bonded to 6 Si, 2.0 Å deep: 853.55"], "structure": {"about": "In Å, with z along the outward normal. The atoms with lines are numbered, and the rest of the species and the slab's nearest atoms follow.", "cell_ang": [[10.179, 0.0, 0.0], [0.0, 11.095, 0.0], [0.0, 0.0, 20.0]], "atoms": ["O1 0.00 0.00 0.00", "C2 0.85 -1.08 0.17", "O3 0.04 -2.29 0.39", "Ni4 0.09 -3.34 -1.41", "Si5 -0.62 0.66 -1.42", "Si6 1.73 -1.71 -1.49", "H -0.82 -2.01 0.73", "H 1.45 -0.91 1.07", "Si 1.04 -4.26 -3.17", "Ni -2.36 2.12 -1.57", "Si -1.31 -2.46 -2.99", "Si -0.66 -5.55 -1.54", "Ni 2.76 -0.19 -2.97", "Ni 0.25 -0.82 -3.09", "Ni 2.66 -3.86 -1.67", "Ni -2.27 -0.25 -2.89", "Ni 0.13 2.94 -1.64", "Si 1.12 1.39 -3.02", "Si 3.68 -2.37 -2.99", "Ni -2.40 -3.97 -1.63", "Si -1.44 3.24 -3.22", "Si 1.86 -1.37 -4.76", "Si -3.24 -1.82 -1.52", "Si -0.72 0.35 -4.77", "Ni 0.16 -2.88 -4.81"]}, "run_times": ["the ground state of a slab in VASP, in PBEsol and then RPBE and then r²SCAN (85 atoms): 1,820 s on 16 vCPUs (AMD EPYC).", "a core hole of a slab in VASP, in PBEsol and then RPBE and then r²SCAN, 6 runs (85 atoms): 1,031 to 1,531 s each on 16 vCPUs (AMD EPYC, Intel Xeon)."]}